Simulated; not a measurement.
{"formula": "ErSeI", "space_group": "Pmmn", "property": "band gap under pressure", "method": {"name": "r²SCAN+rVV10, from cells of slightly less and more volume with the shape and atoms relaxed, at 0 K", "program": "our DFT code", "known_error": "In our tests of r²SCAN on nine mostly stiff crystals without moments, the gap's dE/d ln V was on average 1.0 eV from the measured one and its dE/dP 7 meV per GPa, though a soft crystal's error per GPa can be many times that; none of those tests used our PAW files with 4f in the core."}, "notes": ["Its molecules, chains or layers are only weakly bound to one another, so the modulus, and any slope per GPa, is rough.", "With 4f held in the core, the band edges are those of the other electrons, and the real crystal may have a 4f level between them.", "The slopes leave out spin–orbit coupling, which can change them.", "The remaining notes are on the crystal's structure and ground state.", "Er is calculated as trivalent, with its 4f electrons held in the core, so their moment and levels are left out. Its PAW file is pslibrary's, regenerated with an added f projector that was set by agreement with VASP.", "The gap in r²SCAN+rVV10 is usually too narrow, but the 4f levels that are left out, above all Pr's and Tb's, can really lie inside a wide gap, and make the real one narrower still.", "With spin–orbit coupling a gap in r²SCAN+rVV10 is usually too narrow, so it needn't be nearer the real one than the gap without.", "The ground state's values with spin–orbit coupling are our DFT code's without it, plus the changes that VASP finds in r²SCAN, since our DFT code can't add it with our PAW files that hold 4f electrons in the core."], "caution": "The crystal's structure or ground state is in some doubt; see the notes after the results.", "structure": {"origin_choice": 2, "cell": {"a": 4.162, "b": 5.569, "c": 8.831}, "sites": [["Er", "2a", 0.25, 0.25, 0.1246], ["Se", "2b", 0.25, 0.75, 0.0919], ["I", "2b", 0.25, 0.75, 0.6314]], "relaxed_in": "r²SCAN+rVV10", "starting_structure": "a calculated one from the Materials Project"}, "values": {"gap_slope_with_pressure_meV_per_GPa": -155, "gap_slope_with_log_volume_eV": 2.32, "least_direct_gap_slope_with_log_volume_eV": 2.32, "hydrostatic_bulk_modulus_GPa": 14.9}, "ground_state": {"method": "r²SCAN+rVV10", "program": "our DFT code", "energy_above_hull_meV_per_atom": 0, "band_gap_eV": 2.52, "band_gap_with_spin_orbit_eV": 2.29, "magnetic_order_without_4f_moments": "none"}, "notes_on_the_results": {"notes": ["With 2% less and more volume (steps of 0.02 in ln V), and the shape and atoms relaxed, the pressure changes by +0.32 and −0.27 GPa, which is a bulk modulus of 14.9 GPa. Each 1% of volume changes a by 0.10%, b by 0.02% and c by 0.88%.", "The r²SCAN+rVV10 gap changes by −48 meV when squeezed and by +45 meV when stretched, so dE/d ln V is 2.32 eV and dE/dP is −155.1 meV per GPa.", "The gap stays direct, so the least direct gap has nearly the same slope.", "The remaining notes are on the crystal's structure and ground state.", "The ground state's band edges weren't searched for again with spin–orbit coupling, so its gap with that may be too wide."]}, "run_times": {"this_property": ["Our DFT code, r²SCAN+rVV10 relaxation in a fixed cell, 6 runs (6 atoms, 180 k-points): from 6 s (1 step) to 18 s (4 steps) on 16 vCPUs (AMD EPYC), summing to 70 s.", "Our DFT code, r²SCAN+rVV10 single point with band energies, 3 runs (6 atoms, 48 k-points, bands at 58 k-points): 15 to 20 s each on 4 vCPUs (AMD EPYC), summing to 54 s.", "Together these used 22 vCPU-minutes."]}}